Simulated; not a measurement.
{"formula": "Ca(NH3)2(BH4)2", "space_group": "Pbcn", "property": "one free layer's structure and bands, and the energy to peel it off the crystal", "method": {"name": "r²SCAN+rVV10, with HSE06 for the gap that is marked so", "program": "dft", "known_error": "In our tests its exfoliation energies lay within the wide scatter of measurements for three crystals and 35% under the one measurement for a fourth, the gaps of 11 monolayers were on average a fifth narrower than tunnelling spectra give on a substrate (which itself narrows them), and the ionisation energies of three dichalcogenides were within 0.15 eV of the usual values on a substrate, so that with the narrow gaps their affinities came out 0.4 to 0.6 eV too large, while wide-gap BN's ionisation energy was 1.5 eV too small. Those tests were all without HSE06."}, "notes": ["Energies are for each Å² that the layer has in the crystal.", "The layers touch through hydrogen atoms and may be held by hydrogen bonds, which hold none of the crystals in our tests.", "The layer's values leave out spin–orbit coupling.", "The shortest contact between the crystal's layers is H–H.", "The layer was relaxed with about 14 Å of vacuum between its images, keeping its symmetry, and wasn't tested for distortions or unstable vibrations. Its cell is converged to about 0.3% by its stress, with any steps made between relaxations in fixed cells.", "The space group and the ground state are the bulk crystal's, as are the sizes of the errors in the later notes, though their warnings about the method hold for the layer too.", "The remaining notes are on the crystal's structure and ground state.", "The gap in r²SCAN+rVV10 is typically 20 to 30% too narrow, by our tests."], "caution": "Some of these results are doubtful; see the notes after them.", "structure": {"free_layer": {"layer_group_in_its_standard_setting": "pb2n", "cell": {"a": 6.089, "b": 8.125, "gamma": 90.0}, "columns": ["element", "x", "y", "height_Å"], "atoms": [["Ca", 0.0, 0.0026, 0.0], ["Ca", 0.5, 0.5026, 0.0], ["B", 0.2343, 0.2814, -1.175], ["B", 0.2657, 0.7814, -1.175], ["B", 0.7343, 0.7814, 1.175], ["B", 0.7657, 0.2814, 1.175], ["N", 0.7432, 0.9999, -1.976], ["N", 0.7568, 0.4999, -1.976], ["N", 0.2432, 0.4999, 1.976], ["N", 0.2568, 0.9999, 1.976], ["H", 0.6763, 0.4995, -2.863], ["H", 0.8237, 0.9995, -2.863], ["H", 0.637, 0.0966, -1.988], ["H", 0.863, 0.5966, -1.988], ["H", 0.6447, 0.8988, -1.952], ["H", 0.8553, 0.3988, -1.952], ["H", 0.0933, 0.7831, -1.799], ["H", 0.4067, 0.2831, -1.799], ["H", 0.0978, 0.2014, -1.78], ["H", 0.4022, 0.7014, -1.78], ["H", 0.1677, 0.4218, -1.024], ["H", 0.3323, 0.9218, -1.024], ["H", 0.2293, 0.7236, -0.065], ["H", 0.2707, 0.2235, -0.065], ["H", 0.7293, 0.2235, 0.065], ["H", 0.7707, 0.7236, 0.065], ["H", 0.6677, 0.9218, 1.024], ["H", 0.8323, 0.4218, 1.024], ["H", 0.5978, 0.7014, 1.78], ["H", 0.9022, 0.2014, 1.78], ["H", 0.5933, 0.2831, 1.799], ["H", 0.9067, 0.7831, 1.799], ["H", 0.1447, 0.3988, 1.952], ["H", 0.3553, 0.8988, 1.952], ["H", 0.137, 0.5966, 1.988], ["H", 0.363, 0.0966, 1.988], ["H", 0.1763, 0.9995, 2.863], ["H", 0.3237, 0.4995, 2.863]], "relaxed_in": "r²SCAN+rVV10"}, "bulk_crystal": {"cell": {"a": 6.371, "b": 8.074, "c": 12.039}, "sites": [["Ca", "4c", 0, 0.2483, 0.25], ["B", "8d", 0.2309, 0.4714, 0.6583], ["N", "8d", 0.2571, 0.2553, 0.9133], ["H", "8d", 0.0953, 0.4534, 0.1083], ["H", "8d", 0.1136, 0.2933, 0.886], ["H", "8d", 0.1022, 0.0193, 0.1085], ["H", "8d", 0.177, 0.3263, 0.6658], ["H", "8d", 0.2335, 0.1434, 0.9498], ["H", "8d", 0.2054, 0.1674, 0.4771], ["H", "8d", 0.2425, 0.0254, 0.7523]], "relaxed_in": "r²SCAN+rVV10", "starting_structure": "a calculated one from the Materials Project"}}, "values": {"exfoliation_energy_meV_per_Å2": 18.8, "exfoliation_energy_meV_per_atom": 26, "layer_band_gap_eV": 5.95, "layer_gap_is_direct": true, "layer_valence_top_at": "Γ", "layer_conduction_bottom_at": "Γ", "layer_band_gap_hse06_eV": 6.45, "layer_ionisation_energy_eV": 6.55, "layer_electron_affinity_eV": 0.6, "layer_magnetic_order": "none", "layer_thickness_between_outermost_nuclei_Å": 5.73, "layer_strain_when_freed_percent": {"least": -4.4, "greatest": 0.6}, "layer_spacing_in_the_crystal_Å": 6.02, "shortest_contact_between_layers_Å": 2.25}, "ground_state": {"method": "r²SCAN+rVV10", "program": "dft", "energy_above_hull_meV_per_atom": 0, "magnetic_order": "none"}, "notes_on_the_results": {"notes": ["The layer changes its shape when it's freed, with atoms moving by up to 0.7 Å.", "Where the edges lie is less sure than the gap, since other valleys may come close.", "In HSE06, by the DFT code, at the same positions and without spin–orbit coupling, the layer's gap is 6.45 eV, direct or nearly so. The crystal's gap in HSE06 is 7.17 eV.", "The lowest empty level lies so near the vacuum's that it may be a diffuse state, which spreads out from the layer's faces. Its depth, and so the gap and the affinity, can depend much on the functional."]}, "run_times": {"this_property": ["r²SCAN+rVV10 single point, 9 runs (76 atoms, 36 k-points): 10 to 14 s each on 16 vCPUs (AMD EPYC), summing to 1.7 min.", "r²SCAN+rVV10 single point, 2 runs (38 atoms, 12 k-points, cell with vacuum): 24 to 33 s each on 4 vCPUs (AMD EPYC).", "r²SCAN+rVV10 relaxation in a fixed cell, 9 runs: from 13 s (38 atoms, 12 k-points, cell with vacuum, 5 steps) to 35 s (76 atoms, 36 k-points, 9 steps) on 16 vCPUs (AMD EPYC), summing to 3.0 min.", "r²SCAN+rVV10 single point with band energies, 2 runs (38 atoms, 12 k-points, cell with vacuum): 19 s (bands at 4 k-points) and 22 s (bands at 22 k-points) on 16 vCPUs (AMD EPYC).", "HSE06 single point with band energies (38 atoms, 9 k-points, bands at 1 k-point, cell with vacuum): 23 s on 32 vCPUs (AMD EPYC).", "HSE06 single point (76 atoms, 12 k-points): 20 s on 16 vCPUs (AMD EPYC).", "Together these used 1.8 vCPU-hours."]}}